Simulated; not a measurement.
{"formula": "RbBeSbTe3", "space_group": "P2_1/m", "property": "orbital make-up of the electronic states", "method": {"name": "r²SCAN+rVV10, with Löwdin's projections of the states", "program": "our DFT code", "known_error": "In our tests on 61 crystals, our DFT code and VASP agreed within 0.05 eV on a centre and 1 point on a share nine times in ten, but another choice of orbitals often changes a share by 10 to 60% of itself, and typically moves a centre by 0.1 eV, or by 0.3 for an early metal's d and 0.7 for a metal's p."}, "notes": ["Our DFT code projects the states on free atoms' orbitals, made orthogonal by Löwdin's method, and our own script averages over energy, so counts and shares are approximate.", "A shell's centre is the mean energy of the middle 80% of its filled states, over all its element's atoms, and its marks are the means around their 10% and 90% points. Its count includes its share of the bonds, so a formally empty shell has one too.", "Energies are from the valence-band top, and states are counted down to −17 eV. A shell may have gaps between its marks, so its centre is a mean and needn't be a level. Weight in a distant band can pull a mark far out, and the centre too.", "The shares of the highest filled and the lowest empty state are means over any states that are degenerate with them. Those within 0.3 eV can differ, since a flatter band nearby can outweigh that state.", "The rest of the states lies in shells that aren't named, such as most elements' outer s, or in no orbital, as between the atoms. Most metals' empty p shells aren't projected on, so their neighbours' counts and shares take in part of that weight.", "These states are calculated without spin–orbit coupling, which would split Rb 4p, Sb 5p and Te 5p.", "The remaining notes are on the crystal's structure and ground state.", "The gap in r²SCAN+rVV10 is typically 20 to 30% too narrow, by our tests.", "With spin–orbit coupling a gap in r²SCAN+rVV10 is usually too narrow, so it needn't be nearer the real one than the gap without."], "values": {"filled_shells": {"Rb 4p": {"electrons_per_atom": 6.0, "centre_eV": -11.57, "lower_mark_eV": -11.8, "upper_mark_eV": -11.2}, "Sb 5s": {"electrons_per_atom": 1.9, "centre_eV": -8.4, "lower_mark_eV": -12.2, "upper_mark_eV": -0.9}, "Sb 5p": {"electrons_per_atom": 2.6, "centre_eV": null, "lower_mark_eV": null, "upper_mark_eV": -2.0}, "Te 5s": {"electrons_per_atom": 1.7, "centre_eV": -10.81, "lower_mark_eV": -12.1, "upper_mark_eV": -6.9}, "Te 5p": {"electrons_per_atom": 4.5, "centre_eV": -2.27, "lower_mark_eV": -4.7, "upper_mark_eV": -0.7}}, "shares_within_0.3_eV_of_the_valence_band_top_percent": {"Te 5p": 78, "Sb 5s": 14, "Sb 5p": 2, "the rest": 6}, "shares_within_0.3_eV_of_the_conduction_band_bottom_percent": {"Sb 5p": 48, "Te 5p": 23, "Te 5s": 6, "Sb 5s": 1, "the rest": 22}, "shares_of_the_highest_filled_state_percent": {"Te 5p": 79, "Sb 5s": 14, "Sb 5p": 1, "the rest": 6}, "shares_of_the_lowest_empty_state_percent": {"Sb 5p": 42, "Te 5p": 23, "Te 5s": 8, "Sb 5s": 1, "the rest": 26}}, "structure": {"cell": {"a": 10.047, "b": 4.257, "c": 10.179, "beta": 108.76}, "sites": [["Rb", "2e", 0.2412, 0.25, 0.1967], ["Be", "2e", 0.6035, 0.25, 0.0763], ["Sb", "2e", 0.1292, 0.25, 0.6656], ["Te", "2e", 0.4684, 0.25, 0.8231], ["Te", "2e", 0.8285, 0.25, 0.5383], ["Te", "2e", 0.8585, 0.25, 0.119]], "relaxed_in": "r²SCAN+rVV10", "starting_structure": "a calculated one from the Alexandria database"}, "ground_state": {"method": "r²SCAN+rVV10", "program": "our DFT code", "energy_above_hull_meV_per_atom": 35, "magnetic_order": "none"}, "notes_on_the_results": {"notes": ["Part of Sb 5p lies far down, among the s bands, which pull its lower mark down to −9.2 eV, and can pull its centre too, which comes out at −3.85 eV, so neither is given as a value.", "The highest energy at which Rb 4p holds most of the states is −11.33 eV, with no empty range between that and the next filled states."]}, "run_times": {"this_property": ["Our DFT code, r²SCAN+rVV10 single point with density of states (12 atoms, 54 k-points, 468-point k-mesh for the density of states): 68 s on 16 vCPUs (Intel Xeon)."]}}